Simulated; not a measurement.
{"formula": "Rb2PO3F", "space_group": "Pnma", "property": "electronic permittivity and Born charges", "method": {"name": "HSE06 perturbation theory, with the ions held, on the structure from r²SCAN", "program": "dft", "known_error": "In our tests of HSE06 on 19 crystals without moments, the electronic permittivity was typically 2% from the measured one, and at worst 35% too low."}, "notes": ["The indices and the reflectance, at normal incidence, hold well below the gap and above the vibrations, and the polarisability is by Clausius and Mossotti's relation. A single permittivity is a mean over directions, and the single index and the reflectance follow from the mean electronic permittivity. The principal indices are listed lowest first, and the birefringence is their spread.", "Tensors have x along a and y in the plane of a and b, and a Born tensor is that of the atom at its site's listed position, with a row for each direction of the field. An element's sites are numbered in the structure's order.", "The structure's stability wasn't tested in HSE06.", "The remaining notes are on the crystal's structure and ground state.", "The gap in r²SCAN is typically 20 to 30% too narrow, by our tests."], "values": {"electronic_permittivity": 2.19, "refractive_index": 1.48, "principal_refractive_indices": [1.466, 1.486, 1.489], "birefringence": 0.024, "reflectance_below_the_gap": 0.038, "electronic_polarisability_Å3_per_formula_unit": 8.61, "electronic_permittivity_tensor": [[2.15, 0, 0], [0, 2.22, 0], [0, 0, 2.21]], "born_charges_e": [{"site": "Rb1", "mean": 1.27, "tensor": [[1.32, 0, 0], [0, 1.22, 0], [0.03, 0, 1.27]]}, {"site": "Rb2", "mean": 1.23, "tensor": [[1.19, 0, 0.04], [0, 1.27, 0], [0.05, 0, 1.23]]}, {"site": "P", "mean": 2.98, "tensor": [[2.68, 0, 0.05], [0, 3.18, 0], [0.06, 0, 3.1]]}, {"site": "O1", "mean": -1.48, "tensor": [[-1.18, 0, -0.28], [0, -1.26, 0], [-0.19, 0, -2.0]]}, {"site": "O2", "mean": -1.48, "tensor": [[-1.1, -0.13, -0.05], [-0.07, -1.89, -0.38], [0.02, -0.38, -1.45]]}, {"site": "F", "mean": -1.04, "tensor": [[-1.8, 0, 0.14], [0, -0.63, 0], [0.13, 0, -0.7]]}]}, "structure": {"cell": {"a": 7.898, "b": 6.116, "c": 10.511}, "sites": [["Rb", "4c", 0.0037, 0.25, 0.2158], ["Rb", "4c", 0.1713, 0.25, 0.5796], ["P", "4c", 0.2421, 0.25, 0.9158], ["O", "4c", 0.3068, 0.25, 0.0511], ["O", "8d", 0.2251, 0.5417, 0.343], ["F", "4c", 0.0346, 0.25, 0.933]], "relaxed_in": "r²SCAN", "starting_structure": "a measured one from the Crystallography Open Database"}, "ground_state": {"method": "r²SCAN", "program": "dft", "energy_above_hull_meV_per_atom": 0, "magnetic_order": "none"}, "run_times": {"this_property": ["HSE06 single point (28 atoms, 8 k-points): 27 s on 16 vCPUs (AMD EPYC).", "HSE06 DFPT permittivity and Born charges with their ground state (28 atoms, 8 k-points, further k-points of its own for the field's response): 55 s on 32 vCPUs (AMD EPYC).", "Together these used 37 vCPU-minutes."]}}